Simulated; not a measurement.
{"formula": "LiRhIn2", "space_group": "Fm-3m", "property": "surface energy and work function", "of": {"face": "(1 1 0)", "termination": "LiRhIn2, with LiRhIn2 at 2.29 Å beneath it as cut"}, "method": {"name": "r²SCAN on a slab", "program": "dft", "known_error": "In our r²SCAN tests, work functions were 0.2 eV too low on average and up to 0.7 (37 faces of 16 crystals), and five elements' mean surface energies within 21% of measurement; compounds' are untested."}, "notes": ["The surface stress is rough: in our test on one face of a metal, it went from 0.8 to 1.9 N/m with the mesh and the thickness.", "The cut breaks 13.5 In–In (3.23 Å), 13.5 Li–In (2.80 Å), 13.5 Li–Rh (3.23 Å) and 13.5 Rh–In (2.80 Å) bonds per nm², for the two new faces together.", "The slab is bare and stoichiometric. A learned potential (PET-OMat) chose its cut and starting positions, from which r²SCAN relaxed it. A reconstruction may have been missed, and no other thickness was tried."], "structure": {"cell": {"a": 6.463}, "sites": [["Li", "4a", 0, 0, 0], ["Rh", "4b", 0.5, 0.5, 0.5], ["In", "8c", 0.25, 0.25, 0.25]], "relaxed_in": "r²SCAN", "starting_structure": "a calculated one from the Materials Project", "slab": {"atoms": 28, "thickness_A": 16.0, "surface_cell": {"a": 4.57, "b": 6.46, "gamma": 90.0}}}, "values": {"surface_energy_J_per_m2": 0.95, "work_function_eV": 4.16, "tensile_surface_stress_averaged_over_directions_N_per_m": 1.6, "outer_atoms_move_out_from_slab_middle_A": {"Li": 0.47, "Rh": -0.16, "In": 0.07}}, "ground_state": {"method": "r²SCAN", "program": "dft", "energy_above_hull_meV_per_atom": 0, "magnetic_order": "none"}, "run_times": {"this_property": ["The learned potential PET-OMat, first guess at the structure, which DFT may not use (4 atoms): 11 s on 4 vCPUs (Intel Xeon).", "The learned potential PET-OMat, screening and relaxations of candidate slabs, 3 runs (at most 112 atoms): from 18 s (1 face) to 71 s (8 faces) on 16 vCPUs, summing to 2.0 min.", "r²SCAN relaxation in a fixed cell, 2 runs (cell with vacuum): 22 s (16 atoms, 64 k-points, 4 steps) and 27 s (32 atoms, 40 k-points, 5 steps) on 16 vCPUs.", "r²SCAN single point, 4 runs: from 24 s (4 atoms, 2,592 k-points) to 2.0 min (4 atoms, 3,132 k-points) on 4 vCPUs, summing to 4.0 min.", "r²SCAN single point (32 atoms, 84 k-points, cell with vacuum): 4 s on one H100 GPU.", "r²SCAN relaxation in a fixed cell, 3 runs (cell with vacuum): from 29 s (20 atoms, 64 k-points, 4 steps) to 97 s (40 atoms, 32 k-points, 5 steps) on 16 vCPUs, summing to 3.2 min.", "r²SCAN single point, 4 runs: from 27 s (8 atoms, 1,512 k-points) to 2.3 min (40 atoms, 72 k-points, cell with vacuum) on 16 vCPUs (Intel Xeon), summing to 3.9 min.", "r²SCAN single point (4 atoms, 3,024 k-points): 25 s on 4 vCPUs (Intel Xeon).", "Together these used 2.9 vCPU-hours and 4 s of an H100.", "These runs were for 5 cuts of its faces together."]}}